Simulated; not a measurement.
{"material": "amorphous SiO₂/largely crystalline HfO₂ with an oxide layer of 50% Y and 50% Zr", "family": "dipole layers between amorphous silica and largely crystalline hafnia", "design": {"dopant": "Y", "codopant": "Zr", "share": 50}, "added_cations_1e14_per_cm2": {"Y": 3.63, "Zr": 3.63}, "method": "Learned potentials made this structure. NEP89 quenched the two films, and PET-MAD relaxed them, and then, with every mass set to 25 u, melted the middle of the stack at 5000 K, held it at 3200 K for 4.5 ps, cooled it to 1400 K in 9 ps and then to 100 K, and relaxed it. r²SCAN in our DFT code at 500 eV (PAW, Γ point, dipole correction) then relaxed it for up to 12 steps, towards 0.12 eV/Å. Atoms tagged 0 stayed where the potentials put them, and those tagged 2 moved as one body. The undoped stacks' and crystalline oxides' values were calculated beforehand in our DFT code, with the same PAW files. A threshold shift is the vacuum step of a blank, which is the same stack with a layer of HfO₂, less this stack's.", "check_against_measurements": {"summary": "This method missed its check against measured shifts twice. At first, against the stack with no layer, only three of La, Al, Y, Mg and Sc had the right sign, where four were asked. The blank was brought in after that, and Ti, Ta, Sr and three lanthanides were tried, the last with Y standing in for them in the melt. Differences between layers were then 0.32 V off (root mean square), where 0.25 was allowed and predicting no change gives 0.44. Against the blank, ten of the 11 shifts were too negative, and two of the three measured as positive weren't reproduced. The most negative shift was about twice the largest reported for it, and for the four new elements with negative measured shifts, differences were no better than predicting none. So the check supports a large change's direction, and not its size. Most measured doses are unknown, and two values are inferred from abstracts. The other elements, and the gap, thickness and energy, are unchecked.", "properties": {"threshold shift": {"bar": "missed, with differences between layers 0.32 V off, where 0.25 was allowed and predicting no change gives 0.44, and two of three measured positive shifts not reproduced", "least_change_taken_as_resolved": "0.75 V"}}}, "limits": "There is no silicon channel, gate metal or fixed charge, and the layer was put at the interface by hand. The potentials have no explicit long-range electrostatics. PET-MAD's energies favour large dipoles more than r²SCAN's do, so it probably exaggerates differences between layers. The slab's free faces can set its gap. The melt's height is fixed by an assumed volume for each oxide, which the added thickness mostly repeats.", "zero_of_the_shifts": "The blank only adds HfO₂ to HfO₂, which should shift nothing, yet its vacuum step lies 0.26 ± 0.05 V from that of the stack with no layer, for an unknown cause. So the zero of these shifts is unsure by about that much, and those from the blank were mostly more negative than the measured ones.", "cells": 128, "threshold_shift_V": {"mean": -0.286, "standard_error": 0.068}, "added_thickness_angstrom": {"mean": 2.604, "standard_error": 0.022}, "slab_gap_r2SCAN_plus_HSE06_opening_eV": {"mean": 5.022, "standard_error": 0.05}, "energy_per_cation_from_crystalline_oxide_eV": {"mean": 0.151, "standard_error": 0.033}, "single_cells_shifts_V": [0.22, 0.55, -0.87, -0.34, -0.56, 0.64, -0.57, -0.7, -0.72, -0.52, -0.79, -1.37, 0.21, 0.19, 1.51, 0.22, -2.57, -1.47, -0.2, 0.2, -0.37, 0.55, 0.51, -0.17, -0.64, 0.52, -1.24, -1.67, -1.3, -0.38, 1.03, 0.06, -0.14, -0.28, 0.41, -0.19, -0.5, 1.19, -0.69, -0.84, -1.2, 1.0, -1.15, -0.29, -0.25, -0.07, 0.76, 1.24, -1.23, -0.57, -0.38, -1.17, 0.6, 0.2, -1.14, -0.34, -1.19, -0.91, -0.15, -0.47, -1.36, -1.21, 0.68, -0.56, -0.29, 0.19, -0.65, -0.47, -0.94, -1.15, 0.23, 0.85, 0.68, -0.22, -0.08, -0.37, -1.18, -1.47, -0.75, -1.69, -1.04, -0.61, 0.41, -0.75, -0.09, 0.17, 0.67, 0.16, 0.4, 0.08, 0.36, -0.16, 1.83, -0.43, 0.54, -0.45, -0.58, -0.16, 0.66, -0.55, -1.02, -0.64, 0.98, -0.28, 1.09, -0.84, 0.61, -0.76, -0.69, -0.5, -0.27, -0.74, -1.65, -2.02, -0.04, -0.59, -0.13, -0.14, 0.46, 1.32, 0.21, -0.4, 0.01, -0.76, -0.52, -0.71, -0.99, -0.5], "report": "Means over 128 cells, each ± its standard error. Learned potentials melted, quenched and relaxed them, and r²SCAN relaxed their middles further.\nThreshold shift from the blank: −0.29 ± 0.07 V. Single cells scatter by 0.77 V, with quartiles of −0.75, −0.35 and +0.21 V.\nThat is a dipole of −0.10 ± 0.02 D for each added cation, counted positive where the hafnia's side is positive.\nFrom the stack with no layer, the shift would be −0.02 ± 0.07 V. The check against measurements didn't settle which zero is better.\nFormal ionic charges on the same atoms, with no electronic screening, would give −0.62 ± 0.28 V from the blank.\nIn 4 of the cells, HSE06 at fixed atoms moves the shift by −0.02 ± 0.02 V. That isn't included.\nMeasured with Y alone, in other stacks: −0.14 V for 0.1 nm of its oxide, and −0.22 V for 0.7 nm (Zheng et al., IEEE Transactions on Electron Devices, 2022).\nNo measured shift was compared for Zr.\nY: effective coordination number 5.3, with Y–O bonds of 2.27 Å. Of its oxygens, 41% also bind Si and 55% Hf. Its depths have a standard deviation of 1.9 Å.\nZr: effective coordination number 5.1, with Zr–O bonds of 2.07 Å. Of its oxygens, 35% also bind Si and 57% Hf. Its depths have a standard deviation of 1.8 Å.\nAgainst the stack with no layer, Si–O–Si bridges change by −2.4 ± 0.2 a cell, and oxygens on just one Si by +4.8 ± 0.4. Against the blank, whose HfO₂ itself opens about two bridges, they change by −0.3 ± 0.2 and +0.7 ± 0.4.\nThickness added to the stack with no layer: +2.60 ± 0.02 Å. The melt was held 2.69 Å taller, by an assumed 37.1 Å³ for each added cation with its oxygen, so this thickness mostly repeats an input.\nGap of the whole slab: 5.02 ± 0.05 eV, against 5.09 in the blank. It is r²SCAN's mean of 3.97 eV, plus the 1.05 eV that HSE06 adds in 4 of the cells.\nIn r²SCAN the highest filled state lies 95% on O, with 33% in the two unmelted outer layers. In r²SCAN the lowest empty state lies 40% on O, 34% on Hf, 21% on Zr, with 39% in the two unmelted outer layers. A state's shares are as our DFT code divides it among the atoms, and another division would give other shares.\nEnergy to take in a cation from Y₂O₃ (space group 206, relaxed in r²SCAN in VASP) and ZrO₂ (space group 14, relaxed in r²SCAN in VASP): +0.15 ± 0.03 eV. It includes what the fast quench leaves in the glass.\nr²SCAN's root mean square force on the melted atoms was 0.17 eV/Å before it relaxed them. The largest force left in a cell has a median of 0.10 eV/Å, and is at most 1.16.", "run_times": ["melt and quench of 2 cells with the learned potential PET-MAD, 64 runs (166 atoms): 2,063 to 6,118 s each on 4 vCPUs (AMD EPYC, Intel Xeon).", "r²SCAN relaxation in our DFT code, 128 runs (166 atoms): 125 to 1,102 s each on 16 vCPUs (AMD EPYC, Intel Xeon).", "HSE06 single point in our DFT code, 4 runs (166 atoms): 423 to 1,475 s each on 16 vCPUs (AMD EPYC, Intel Xeon)."]}